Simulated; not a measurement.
{"formula": "GeS", "space_group": "P2_12_12_1", "property": "relaxed structure and formation energy", "method": {"name": "r²SCAN", "program": "dft", "known_error": "On compounds other than oxides and halides in our tests, it missed measured formation enthalpies by 0.06 eV per atom and volumes by 1.6% on average. Its competing phases and elements may have used any of our builds. Put on one zero, their energies agreed within 0.13 meV per atom in nine of ten, but about one magnetic run in fifty ended in another state."}, "notes": ["The hull is built from a list of measured and predicted phases of these elements, in the same method. Most of those were relaxed by a learned potential and then loosely by DFT, which in a few left the potential's cell as it was.", "A label such as Ge1 counts that element's sites, in the structure's order.", "The formation energy is relative to diamond Ge and orthorhombic S₈.", "The gap in r²SCAN is typically 20 to 30% too narrow, by our tests."], "caution": "Some of these results are doubtful; see the notes after them.", "structure": {"cell": {"a": 5.689, "b": 5.739, "c": 11.359}, "sites": [["Ge", "4a", 0.2309, 0.1453, 0.2509], ["Ge", "4a", 0.2343, 0.4844, 0.971], ["S", "4a", 0.1846, 0.5803, 0.2615], ["S", "4a", 0.1886, 0.8989, 0.544]], "relaxed_in": "r²SCAN", "before_relaxation": {"source": "a calculated one from the Alexandria database", "space_group": "P2_12_12_1", "cell": {"a": 5.684, "b": 5.727, "c": 11.345}, "sites": [["Ge", "4a", 0.2296, 0.1187, 0.2474], ["Ge", "4a", 0.2344, 0.4839, 0.9755], ["S", "4a", 0.1964, 0.5633, 0.2601], ["S", "4a", 0.2007, 0.9167, 0.5351]]}}, "values": {"formation_energy_eV_per_atom": -0.206, "energy_above_hull_meV_per_atom": 95, "cohesive_energy_eV_per_atom": 3.62, "band_gap_eV": 1.38, "gap_is_direct": false, "least_direct_gap_eV": 1.42, "density_g_per_cm3": 3.75, "volume_Å3_per_atom": 23.18, "magnetic_order": "none", "dimensions_of_bonding": 3, "is_polar": false, "nearest_neighbours_Å": {"Ge–S": 2.39}, "neighbours": {"Ge1": "3 S (1 at 2.40, 1 at 2.41 and 1 at 2.51 Å) [GeS₃ trigonal pyramid]", "Ge2": "3 S (1 at 2.39, 1 at 2.45 and 1 at 2.46 Å) [GeS₃ trigonal pyramid]", "S1": "3 Ge (1 at 2.40, 1 at 2.45 and 1 at 2.51 Å)", "S2": "3 Ge (1 at 2.39, 1 at 2.41 and 1 at 2.46 Å)"}, "shortest_distances_of_other_pairs_Å": {"Ge–Ge": 3.29}, "lowest_mixture_of_other_formulas": [{"formula": "GeS2", "space_group": "P2_1/c", "share_of_atoms": 0.75, "formation_energy_eV_per_atom": -0.402, "structure_is_from": "the Materials Project"}, {"formula": "Ge", "share_of_atoms": 0.25}], "energy_above_that_mixture_meV_per_atom": 95}, "measured": ["Measured on GeS (Pnma): band gap 1.8 eV (300 K).", "Measured on GeS (Pnma): band gap 1.6 eV.", "Measured on GeS (orthorhombic): band gap 1.6 eV (indirect).", "Measured on GeS (Pnma): cohesive energy 715 kJ/mol (heats of formation).", "Measured on GeS (amorphous): density 3.31 g/cm³ (red-brown form, specific gravity).", "Measured on GeS (amorphous): density 3.31 g/cm³.", "Measured on GeS (amorphous): density 3.31 g/cm³ (freshly precipitated powder).", "Measured on GeS (Pnma): formation enthalpy -69 kJ/mol (298 K).", "Measured on GeS (orthorhombic, Pnma): formation enthalpy -69 kJ/mol.", "Measured on GeS (Pnma): smallest direct gap 1.6 eV (single crystal, room-temperature absorption).", "Measured on GeS (Pnma): smallest direct gap 1.59 eV (single crystal, 295 K, photoreflectance).", "Measured on GeS (Pnma): volume 20.48 Å³/atom (diffraction)."], "notes_on_the_results": {"notes": ["DFT reaches this structure both by itself and after a learned potential has taken the relaxation's first steps. No distortion of lower symmetry was looked for, except any that an order of spins or orbitals brings, so the crystal may be unstable against one.", "In a separate calculation of its elastic constants at 0 K, a strain lowered the structure's energy, so it came out mechanically unstable. These values are for it undistorted.", "Through its 3 S, each Ge shares corners with 6 Ge (Ge–S–Ge 83 to 110°).", "Another structure of this formula, a measured one (COD 2107064) in space group Pnma, whose strongest bonds, judged by their lengths, form layers, lies 51 meV per atom below the crystal. That structure has a formation energy of −0.257 eV per atom and 22.2 Å³ per atom, and is listed with 8 atoms in its primitive cell. On its own mesh of k-points, that structure's gap is 1.4 eV in r²SCAN.", "No moments survive from a start with parallel spins.", "The band gap is indirect, from a point near k = (0, 0.33, 0) to a point near k = (0, 0.49, 0). At their nearest, the two edges' k-points lie 0.17 Å⁻¹ apart. The least direct gap lies at a point near k = (0, 0.42, 0). Here k is in the reciprocal axes of the conventional cell."]}, "run_times": {"relaxation_and_ground_state": ["The learned potential PET-MAD, first guess at the structure, which DFT may not use (16 atoms): 14 s on 4 vCPUs (AMD EPYC).", "r²SCAN single point, 3 runs (16 atoms): from 24 s (100 k-points) to 39 s (24 k-points, spin-polarised) on 4 vCPUs (AMD EPYC), summing to 97 s.", "r²SCAN relaxation, 2 runs (16 atoms): 19 s (18 k-points, 5 steps) and 35 s (24 k-points, 8 steps) on 4 vCPUs (AMD EPYC).", "r²SCAN single point with band energies (16 atoms, 24 k-points, bands at 57 k-points): 15 s on 16 vCPUs (AMD EPYC).", "r²SCAN single point with band energies, 2 runs (16 atoms, 24 k-points): 23 s (bands at 18 k-points) and 26 s (bands at 22 k-points) on 4 vCPUs (AMD EPYC).", "Together these used 18 vCPU-minutes."]}}